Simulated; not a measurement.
{"formula": "Sc4RuAl", "space_group": "F-43m", "property": "plasma frequency and Fermi velocity", "method": {"name": "r²SCAN", "program": "The DFT code and BoltzTraP2 26.3.1", "known_error": "In our tests on 28 metals, its plasma frequencies missed the measured ones by 13% in the median and were mostly too high, most of all in the magnets Fe and FeSn, at 1.7 and 2.6 times the measured."}, "notes": ["BoltzTraP2 interpolated the bands from 56 irreducible k-points. The sums over the Fermi surface are at 300 K, without spin–orbit coupling. The plasma frequency is Drude's, unscreened. All electrons are taken to have one mean free path λ, which isn't calculated. Correlations that make electrons heavier are left out."], "values": {"plasma_frequency_eV": 1.13, "rms_fermi_velocity_1e5_m_per_s": 0.99, "resistivity_times_mean_free_path_1e-16_ohm_m2": 42.2}, "structure": {"cell": {"a": 12.566}, "sites": [["Sc", "16e", 0.1041, 0.1041, 0.1041], ["Sc", "24f", 0.3096, 0, 0], ["Sc", "24g", 0.5564, 0.25, 0.25], ["Ru", "16e", 0.8927, 0.8927, 0.8927], ["Al", "16e", 0.3301, 0.3301, 0.3301]], "relaxed_in": "r²SCAN", "starting_structure": "a calculated one from the Alexandria database"}, "ground_state": {"method": "r²SCAN", "program": "dft", "energy_above_hull_meV_per_atom": 28, "magnetic_order": "none"}, "notes_on_the_results": {"notes": ["On their own k-mesh, these sums have 1.03 states per eV and atom at the Fermi level."]}, "run_times": {"this_property": ["r²SCAN single point with band energies, 5 runs (24 atoms, 5×5×5 k-mesh): from 11 s (bands at 16 k-points) to 84 s (bands at 320 k-points) on 16 vCPUs, summing to 3.5 min.", "BoltzTraP2, band interpolation and Boltzmann transport, 3 runs (24 atoms, 14 bands): from 3 s (16 irreducible k-points) to 3 s (56 irreducible k-points) on 4 vCPUs (Intel Xeon), summing to 9 s.", "Together these used 57 vCPU-minutes."]}}